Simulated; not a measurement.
{"formula": "Ba3Sc4O9", "space_group": "R-3m", "property": "point defect", "of": {"defect": "interstitial O"}, "method": {"name": "HSE06 supercell at one k-point, with the atoms held where r²SCAN left them after a search in PBEsol, and corrected for its size", "program": "VASP 6.6.1, with our DFT code for the band gap and the permittivities, and pydefect 0.10.1 for the correction", "known_error": "This sort of defect wasn't checked systematically, but donors' levels deeper than 0.1 eV were 0.3 eV from measured ones on average, and anion vacancies' 0.5 eV."}, "notes": ["Charges from +2 to −2 were calculated, in a supercell of 64 atoms whose images lie 10.4 Å apart. There, at one mean-value k-point, away from Γ, VASP relaxed 16 defect structures with PBEsol, and then, with r²SCAN, the best at each charge that the defect held. A relaxation stops, often at its first step in the second functional, once it is predicted to gain under 4 meV more in the first or 8 meV in the second, and that gain is counted. One that runs out of steps may have up to 50 meV left. The size correction (after Kumagai and Oba) uses a static permittivity of 24 to 31 by axis.", "Each charge's spin was chosen in PBEsol, at a k-point that splits degenerate levels, so a higher one may be the true one. Only its likeliest places were calculated, so a lower one may have been missed. Only the nearest neighbours are listed, so longer bonds may be left out.", "The remaining notes are on the crystal's structure and ground state.", "The gap in r²SCAN is typically 20 to 30% too narrow, by our tests."], "caution": "Some of these results are doubtful; see the notes after them.", "structure": {"cell": {"a": 5.789, "c": 23.816}, "sites": [["Ba", "3a", 0, 0, 0], ["Ba", "6c", 0, 0, 0.4211], ["Sc", "6c", 0, 0, 0.1577], ["Sc", "6c", 0, 0, 0.2821], ["O", "9e", 0.5, 0, 0], ["O", "18h", 0.1614, 0.8386, 0.7769]], "relaxed_in": "r²SCAN", "starting_structure": "a calculated one, made by putting other elements into a structure from the Materials Project or the Crystallography Open Database and relaxing it with the learned potential PET-OMat"}, "values": {"host_band_gap_eV": 4.95, "stable_charges": [2, 1, 0, -2], "transition_levels": [{"charges": "+2/+1", "above_valence_band_eV": 0.4, "below_conduction_band_eV": 4.55}, {"charges": "+1/0", "above_valence_band_eV": 0.44, "below_conduction_band_eV": 4.52}, {"charges": "0/-2", "above_valence_band_eV": 1.87, "below_conduction_band_eV": 3.09}]}, "ground_state": {"method": "r²SCAN", "program": "our DFT code", "energy_above_hull_meV_per_atom": 0, "magnetic_order": "none"}, "notes_on_the_results": {"notes": ["VASP then ran HSE06 on five of the defect's structures and on the perfect cell, with the atoms held. Those are the states that were stable in r²SCAN or might become so, and the hybrid hasn't tested any other charge. The valence-band top is the perfect cell's highest level, moved by r²SCAN's step from its k-point to the true top, and the gap of 5.0 eV is HSE06's by our DFT code.", "As the Fermi level rises through the gap, the defect's charge goes from +2 to +1, then 0, then −2. (+2/+1) lies 0.40 eV above the valence-band top and 4.55 eV below the conduction-band bottom. (+1/0) lies 0.44 eV above the valence-band top and 4.52 eV below the conduction-band bottom. (0/−2) lies 1.87 eV above the valence-band top and 3.09 eV below the conduction-band bottom. It takes more than one electron at once (negative U), and there the charge −1 lies 0.10 eV higher.", "Counting from the valence-band top, the study from r²SCAN's energies, in the same gap, has (+2/0) at 0.35 eV; (0/−1) at 1.71 eV; (−1/−2) at 1.82 eV. Not all of that study's levels are settled.", "At a charge of −2, it has 2 Sc at 2.09 Å, 2 Ba at 2.39 Å and 2 O at 2.50 to 2.53 Å. At a charge of 0, it has 1 O at 1.48 Å, and one O atom has moved 0.8 Å away from it. At a charge of +1, with one unpaired electron and 70% of the atoms' spin on three O, it has 1 O at 1.45 Å, and one O atom has moved 0.8 Å away from it. At a charge of +2, it has 2 O at 1.48 Å.", "At a charge of +2, HSE06 leaves a force of 1.3 eV/Å, net of any in the perfect cell, on an atom, so that state might gain up to some tenths of an eV by relaxing.", "The charge +1 is stable by only 0.02 eV, which is within this method's error, so it may not be stable at all. In the study in r²SCAN, the last hole at a charge of +1 is bound hardly more deeply, if at all, than one that traps itself in the perfect crystal, which gains 0.41 eV with its self-interaction avoided. So it may belong or pass to the host, and that charge may not be stable. HSE06 often makes so wide a gap too narrow, by a few tenths of an eV or, in the widest, by over 2 eV, so levels may lie further from one edge or both than is given, and one just inside the true gap may be missed."]}, "run_times": {"this_property": ["Our DFT code, r²SCAN single point (16 atoms, 49 k-points): 5 s on 4 vCPUs (AMD EPYC).", "Our DFT code, HSE06 single point with band energies (16 atoms, 25 k-points, bands at 4 k-points): 52 s on 16 vCPUs (AMD EPYC).", "Our DFT code, r²SCAN single point with band energies (16 atoms, 108 k-points, bands at 4 k-points): 9 s on 4 vCPUs (AMD EPYC).", "Our DFT code, r²SCAN DFPT Γ-point phonons, permittivity and Born charges with their ground state (16 atoms, 49 k-points, further k-points of its own for the field's response): 27 s on 16 vCPUs (AMD EPYC).", "pydefect, finite-size charge corrections, 19 runs: 2 to 3 s each on 4 vCPUs (AMD EPYC), summing to 44 s.", "Its runs, timed or not, include those on the perfect crystal, and the semilocal search for the defect's structures."]}}